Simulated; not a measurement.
{"formula": "ScMg2Au6", "space_group": "C2/c", "property": "Bader charges", "method": {"name": "r²SCAN, with Bader's analysis of the density", "program": "our DFT code", "known_error": "In our tests on over 100 crystals, our DFT code's and VASP's mean charges of an element differed by 0.01 e in the median, and by about 0.3 e at most, in perchlorates, where our DFT code's match a calculation with all the electrons."}, "notes": ["A Bader charge is not an oxidation state: in a salt it's usually smaller, and in an alloy it also counts how the atoms share the space.", "Our own script averages the atoms' charges, and gives any maximum of the density on a bond between two like atoms of a non-metal or metalloid to those atoms.", "Electrons between the atoms, as in an electride, count as an atom's unless the density has a maximum there.", "The values leave out spin–orbit coupling."], "values": {"mean_charges_e": {"Sc": 1.7, "Mg": 1.63, "Au": -0.83}, "mean_basin_volumes_Å3": {"Sc": 10.2, "Mg": 5.7, "Au": 23.2}}, "structure": {"cell": {"a": 13.32, "b": 9.842, "c": 4.987, "beta": 99.87}, "sites": [["Sc", "4e", 0, 0.1302, 0.25], ["Mg", "8f", 0.169, 0.3744, 0.0843], ["Au", "8f", 0.0583, 0.3789, 0.5276], ["Au", "8f", 0.1098, 0.122, 0.8053], ["Au", "8f", 0.2225, 0.1285, 0.3542]], "relaxed_in": "r²SCAN", "starting_structure": "a calculated one from the Alexandria database"}, "ground_state": {"method": "r²SCAN", "program": "our DFT code", "energy_above_hull_meV_per_atom": 59, "magnetic_order": "none"}, "run_times": {"this_property": ["Our DFT code, r²SCAN single point with Bader charges (18 atoms, 288 k-points): 16 s on 16 vCPUs (AMD EPYC)."]}}